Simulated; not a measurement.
{"series": "Selective deposition: Ru(EtCp)(dmpd) [(2,4-dimethylpentadienyl)(ethylcyclopentadienyl)ruthenium], after each inhibitor, on two surfaces. The first is bare TiN(100), and the second is amorphous Si₃N₄ with 4.3 NH₂ and 4.3 NH per nm²", "what_changes": "the inhibitor", "about": "These values are gathered from the members' own records, and the series may have further members that aren't given here. A pair of members is compared in the methods that have both. The methods disagree on it if two put it in opposite orders, each by more than any stated margin, and it's otherwise too close to tell if one is within that margin. Signs are counted likewise. A percentage is null where the mean size is within the margin. Agreement between methods doesn't show that they're right.", "quantities": [{"quantity": "the inhibitor's binding energy on the first clean surface less that on the second, in eV, which is negative where the first binds it more strongly", "methods_and_checks": ["Plane-wave PAW DFT, on periodic slabs. Learned potentials quenched any glass and proposed the poses and paths, and r²SCAN+rVV10 refined the lowest, so it gives the structures, bond lengths and charges. The other functionals' energies are single points on those structures, with hybrids only where the slab has a gap. A lower pose or path may exist, and only a few sorts of first reaction were searched. This method's transition states missed our check against measurements: r²SCAN+rVV10 put 18 of 19, mostly of small molecules on silicon and metals, lower against the gas than experiments do, and was off by 0.38 eV on average (76% of their mean size, or 3.7 decades in a rate at 250 °C), and rev-vdW-DF2 by 0.30 eV (59%). A second check judged r²SCAN+rVV10's mean errors by pass marks that we fixed beforehand. Its measurements are mostly of small molecules, and its desorptions mostly of weakly bound ones, near 200 K. The 55 free-energy barriers to desorption from metals were 22% off, mostly too high, which passes, but is no better than guessing one value for all (rev-vdW-DF2 was 30% off, mostly too low, and misses). Without Au and Ag r²SCAN+rVV10's error is 32%, which would miss. The 31 on bare oxides and graphite were 18% off, which passes (rev-vdW-DF2 was 29% off, and misses). The 20 prefactors of desorption were 1.5 decades off, mostly too high, which only just passes, but is no better than guessing one value for all. The 16 free-energy barriers to a first reaction on metals were 26% off, mostly too low, which misses (rev-vdW-DF2 was 26% off, mostly too low, and misses). The 14 free-energy barriers to a layer's decomposition on metals were 51% off, mostly too high, which misses, and is no better than guessing one value for all (rev-vdW-DF2 was 50% off, and misses). The worst was four times too high, in a perfect layer that left its fragments no free site, and 3 more layers gave no value. The 10 chances that a precursor reacts at a collision were 4.2 decades off, too high in 8, which misses, and is no better than guessing one value for all (rev-vdW-DF2 was 4.0 decades off, too high in 8, and misses). About half of those references are our estimates from the dose that saturates a face, whereas the calculation is for its best site. The 12 chances that H₂ or CH₄ reacts at a collision with a metal were 1.6 decades off, too high in 12, which passes (rev-vdW-DF2 was 1.0 decades off, too high in 10, and passes). The 43 full layers' densities were 27% off, which misses. On metals the outcome was right for 42 of 43 molecules that react on heating, and 18 of 27 that leave whole, which misses. Another 5 of its slowest cases hadn't ended. No rate was checked for a precursor of Mo, Ru or Hf, on a native oxide, or for any precursor on a layer. These are calculated steps on ideal slabs, and no forecast of whether or where a film grows, even where the methods agree. A rule that we built on such steps called 22 of 50 published cases of selective deposition rightly (44%), where always saying “no selectivity” gets 25."], "members": [{"member": "Si(nPr)(OMe)₃ [trimethoxy(propyl)silane]", "note": "Its binding on TiN(100) has these doubts. The bound molecule comes within 2.8 Å of its periodic image, so its energy includes that contact.", "r²SCAN+rVV10": -1.39, "rev-vdW-DF2": -1.11, "optB88-vdW": -1.03}, {"member": "SiMe₂(NMe₂)₂ [bis(dimethylamino)dimethylsilane]", "r²SCAN+rVV10": -0.68, "rev-vdW-DF2": -0.51, "optB88-vdW": -0.47}]}]}